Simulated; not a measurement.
{"property": "migration barrier of a dopant or an impurity", "host": "Sc2O3", "host_structure": "bixbyite", "guest": "Ni", "defect": "interstitial Ni", "charge": 0, "unpaired_electrons": 0, "choice_of_charge": "A rough first look in r²SCAN tried the charges +2, +1 and 0. This one was taken as the lowest of those over part of the gap. It needn't be the stable one at a given Fermi level.", "definition": "The highest point of the lowest path that was found on which the guest can travel without end in at least one direction, counted from the defect's lowest form (a form is a relaxed local minimum), at a fixed charge and spin. As for diffusion in equilibrium, the path needn't pass through that form, though a guest that starts there has to get out of it first. The guest may take a host atom's site while that atom stays beside it (within 3.3 Å for the lowest form, unless the path has a lower one, and about 4.7 Å on the way, or 0.3 Å more in the larger cell). It leaves out the energy to form the defect, and any trapping at others.", "method": "Plane-wave PAW DFT in our DFT code, on the host's r²SCAN lattice, with the supercell fixed and all atoms free. Forms were relaxed from many starts and joined by climbing-image elastic bands, in r²SCAN at 420 eV, in 80 sites with one mean-value k-point. The search then went on from its low forms and hops in 320 sites with the Γ point. In all it took 90 relaxations and 35 bands in r²SCAN. r²SCAN's barrier is from single points on the deciding structures, at 520 eV with one mean-value k-point. HSE06's adds to each of those the change from r²SCAN to HSE06 in the 80-site cell, where both relaxed the forms and the bands. HSE06 had no search of its own. The barrier has no spin polarisation. Single points at 420 eV, with the searches' k-points, then tested the lowest form and the highest saddle against r²SCAN's triplet and, if that lay under 2.5 eV above, against a start with opposite spins. Warnings about magnetism can come from those. There is no zero-point, thermal, spin–orbit or added dispersion term.", "known_errors": "Against measured barriers of interstitials, r²SCAN missed 13 in covalent semiconductors, mostly silicon, by 0.11 eV on average (at worst 0.75 too low); 5 of H, Li and He in TiO₂, SnO₂ and In₂O₃ by 0.42 eV on average (at worst 1.15 too low); and 10 loosely measured ones, most in nitrides, by 0.43 eV on average (at worst 1.15 too low). HSE06 did about as well. None was of a halogen or in HfO₂, ZrO₂ or Al₂O₃, and a measured barrier can include trapping or be along a harder direction. The search can miss a lower form or path. A second one, with other random starts and twice the effort, moved 3 of 97 barriers by over 0.1 eV. VASP, on the same structures, came within 0.02 eV of 18 r²SCAN barriers of closed-shell defects in hosts with a gap, on average, and 0.11 at worst.", "migration_barrier_eV": {"r2SCAN": 0.81, "HSE06": 0.79}, "r2SCAN_barrier_is_for_travel": "in all three dimensions", "directions": {"about": "These are r²SCAN's as relaxed, and those by extent count from form A. Directions and planes are in the conventional cell, and stand for their equivalents, which together may span more dimensions than one path does. All but the lowest had a lighter search, and so are upper bounds.", "r2SCAN_barriers_by_extent_of_travel_eV": {"in all three dimensions": 0.81}}, "path": {"about": "Structures and energies here are r²SCAN's as relaxed, before the final single points, and energies count from form A. A letter stands for all of a form's copies by symmetry, and a hop may be taken either way. Up to five of the lowest forms are listed, with those on the path. Other atoms than those named may lie well off their sites.", "forms": {"A": {"r2SCAN_energy_eV": 0.0, "is": "Ni between the sites. Nearest to the guest are 3 O at 1.86 to 1.95 Å and 1 Sc at 2.28 Å."}, "B": {"r2SCAN_energy_eV": 0.2, "is": "Ni between the sites. Nearest to the guest are 2 O at 1.77 Å."}, "C": {"r2SCAN_energy_eV": 0.25, "is": "Ni between the sites. Nearest to the guest are 3 O at 1.96 Å and 3 Sc at 2.37 Å."}}, "hops": [{"hop": 1, "between": ["A", "B"], "largest_moves": "Ni by 0.8 Å", "r2SCAN_energies_along_it_eV": [0.0, 0.05, 0.16, 0.2, 0.2]}, {"hop": 2, "between": ["A", "A"], "largest_moves": "Ni by 2.0 Å", "r2SCAN_energies_along_it_eV": [0.0, 0.47, 0.81, 0.65, 0.19, 0.0], "is_the_highest": true}], "a_sequence_of_hops_that_repeats": [1, 1, 2], "at_the_highest_saddle": "Nearest to the guest are 3 O at 2.07 to 2.09 Å, 2 Sc at 2.31 Å, 2 O at 2.38 to 2.40 Å and 2 Sc at 2.55 Å."}, "r2SCAN_as_relaxed_by_sites_in_the_supercell_eV": {"80": 0.86, "320": 0.81, "80, for the larger cell's form and saddle": 0.86}, "structures": {"about": "The cells are the host's r²SCAN ones. The atoms are those within 4.5 Å of the guest, in Å from it, as r²SCAN relaxed them. The saddle needn't lie beside the lowest form.", "space_group": "Ia-3 (206)", "conventional_cell_ang": [[9.835, 0.0, 0.0], [0.0, 9.835, 0.0], [0.0, 0.0, 9.835]], "supercell_ang": [[-9.835, 9.835, 9.835], [9.835, -9.835, 9.835], [9.835, 9.835, -9.835]], "lowest_form": ["Ni 0.00 0.00 0.00", "O 0.97 -1.45 0.64", "O -1.56 0.93 0.46", "O 0.43 0.90 -1.68", "Sc -0.59 -0.56 2.13", "Sc 2.10 -0.48 -0.97", "Sc -0.51 2.48 -0.56", "Sc -0.48 -2.57 -0.54", "O -1.81 -1.88 1.00", "O 0.83 -1.85 -2.09", "O -1.91 -1.42 -1.73", "Sc -2.98 -0.47 -0.20", "Sc -0.49 -0.48 -3.02", "O 0.77 0.92 2.90", "O 3.08 0.47 0.60", "O 0.79 3.10 0.98", "Sc 2.28 1.97 1.89", "O -1.95 0.53 3.24", "Sc -2.63 2.03 1.91", "O 0.49 -1.80 3.38", "Sc 1.63 -2.94 1.93", "O 3.17 0.94 -2.10", "Sc 1.61 2.02 -3.02", "O 0.90 3.57 -1.72", "O -1.89 3.59 0.63", "O -1.80 3.11 -2.09", "O 0.45 -4.10 0.53", "O 3.56 -1.78 -1.66", "O -4.15 0.93 0.99", "O -4.03 0.48 -1.71", "O 0.90 0.48 -4.30", "O -1.78 0.93 -3.94"], "highest_saddle": ["Ni 0.00 0.00 0.00", "O -0.16 2.07 0.00", "O -2.08 0.03 -0.02", "O 2.07 -0.30 0.04", "Sc -1.21 1.06 1.66", "Sc 1.38 1.10 -1.49", "O 0.38 -0.34 2.32", "O 0.02 -0.45 -2.36", "Sc -1.50 -1.55 -1.35", "Sc 1.24 -1.92 1.14", "O -0.02 -2.70 -0.43", "O 2.57 2.40 -0.37", "Sc 1.26 3.11 1.15", "O -2.34 -0.39 2.71", "O 0.31 2.30 -2.76", "O -0.01 2.40 2.73", "Sc -1.17 0.96 -3.44", "O -2.69 -2.66 0.07", "O 2.71 0.02 -2.64", "Sc -0.84 3.48 -1.32", "O -0.13 -3.03 2.31", "O -2.69 -0.33 -2.70", "Sc 3.35 -1.50 -1.32", "Sc 3.70 0.98 0.80", "Sc -3.59 -1.14 1.16", "Sc -3.59 0.98 -1.31", "Sc 1.29 0.97 3.64", "Sc -0.81 -1.49 3.63", "O 2.66 1.92 2.32", "O -2.34 2.36 -2.26", "O 2.67 -3.01 -0.02", "Sc 1.29 -1.16 -3.81", "Sc -1.18 -3.99 0.78", "O -2.75 2.32 2.28", "Sc 1.29 -4.00 -1.32", "O 2.22 -2.68 -2.71"]}, "warnings_in_any_run_including_those_set_aside": {"cutoff_below_recommended": "The cutoff of 420 eV is below the recommended 500 eV.", "changed_orbitals": "An atom's p, d or f electrons moved to other orbitals or atoms between two SCF runs.", "neb_end_point": "The last end point is at least 0.230 eV higher than another geometry on the same side of the energy maximum, so the barrier from this end point is underestimated.", "lost_moment": "An atom or the cell lost its initial magnetic moment."}, "run_times": ["a first look at one charge, with several r²SCAN relaxations side by side, in our DFT code (81 atoms): 358 s on 16 vCPUs (AMD EPYC).", "a stretch of the search, which is many r²SCAN relaxations and elastic bands, in our DFT code, 2 runs (81 to 321 atoms): 2,872 to 3,373 s each on 16 vCPUs (AMD EPYC).", "r²SCAN single point, in our DFT code, 2 runs (81 atoms): 15 to 20 s each on 16 vCPUs (AMD EPYC).", "r²SCAN single point, at the higher cutoff and on the finer mesh, in our DFT code, 4 runs (321 atoms): 160 to 201 s each on 16 vCPUs (AMD EPYC).", "relaxations in r²SCAN and then in HSE06, in our DFT code, 2 runs (81 atoms): 96 to 109 s each on 16 vCPUs (AMD EPYC).", "elastic bands in r²SCAN and then in HSE06, with their ends' relaxations, in our DFT code, 2 runs (81 atoms): 423 to 502 s each on 16 vCPUs (AMD EPYC).", "HSE06 single point, in our DFT code (81 atoms): 65 s on 16 vCPUs (AMD EPYC).", "r²SCAN single points that test a closed shell against spin-polarised states, in our DFT code (321 atoms): 695 s on 16 vCPUs (AMD EPYC).", "r²SCAN and HSE06 single points that test a closed shell against spin-polarised states, in our DFT code, 2 runs (81 atoms): 236 to 311 s each on 16 vCPUs (AMD EPYC)."]}